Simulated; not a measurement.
{"formula": "Ag2HgGeS4", "space_group": "Pc", "property": "effective masses", "method": {"name": "r²SCAN without spin–orbit coupling or phonons, as the bare bands' conductivity masses, averaged over each edge's carriers at 300 K", "program": "The DFT code and BoltzTraP2 26.3.1"}, "notes": ["A carrier's mass is the harmonic mean over directions.", "The distance to the next band is the least at one k-point, among the states within 0.1 eV of the edge.", "The remaining notes are on the crystal's structure and ground state.", "r²SCAN puts Cu's and Ag's filled d levels too high, so such a compound's gap is typically 0.6 to 1.1 eV too narrow, and can close."], "caution": "Some of these results are doubtful; see the notes after them.", "values": {"electron_mass_mₑ": 0.15, "electron_masses_by_direction_mₑ": {"at 5° from a": 0.14, "across that direction": 0.15}, "electron_density_of_states_mass_mₑ": 0.14, "effective_density_of_conduction_states_at_300_K_per_cm3": 1.3e+18, "conduction_bottom_at": "Γ", "distance_to_the_next_conduction_band_eV": 1.25, "hole_mass_mₑ": 1.2, "hole_masses_by_direction_mₑ": {"at 4° from the normal to the ab plane": 0.97, "along b": 1.2, "at 4° from a": 1.6}, "hole_density_of_states_mass_mₑ": 1.3, "effective_density_of_valence_states_at_300_K_per_cm3": 3.9e+19, "valence_top_at": "Γ", "distance_to_the_next_valence_band_eV": 0.0}, "structure": {"cell": {"a": 6.661, "b": 6.928, "c": 10.405, "beta": 129.46}, "sites": [["Ag", "2a", 0, 0.1512, 0], ["Ag", "2a", 0.2283, 0.317, 0.7537], ["Hg", "2a", 0.7211, 0.3116, 0.2383], ["Ge", "2a", 0.491, 0.1822, 0.4975], ["S", "2a", 0.1596, 0.1835, 0.5001], ["S", "2a", 0.3676, 0.3322, 0.267], ["S", "2a", 0.6081, 0.1179, 0.9922], ["S", "2a", 0.8278, 0.3295, 0.7285]], "relaxed_in": "r²SCAN", "starting_structure": "a calculated one from the Materials Project"}, "ground_state": {"method": "r²SCAN", "program": "dft", "energy_above_hull_meV_per_atom": 0, "magnetic_order": "none"}, "notes_on_the_results": {"notes": ["The gap of these bands, 0.87 eV, is well under HSE06's with spin–orbit coupling, 1.53, so a light band's mass is probably too light."], "on_the_method": {"known_error": "These bands' gap is far from HSE06's, which our tests don't cover, and a light band's mass can then be off by a factor of two or more."}}, "run_times": {"this_property": ["r²SCAN single point with band energies, 6 runs (16 atoms, 72 k-points): from 18 s (bands at 48 k-points) to 47 s (bands at 320 k-points) on 16 vCPUs (AMD EPYC), summing to 3.5 min.", "BoltzTraP2, band interpolation and Boltzmann transport (16 atoms, 6 bands, 665 irreducible k-points): 23 s on 4 vCPUs (AMD EPYC).", "Together these used 57 vCPU-minutes."]}}